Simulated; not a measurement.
{"formula": "Na3Bi3PaSe8", "space_group": "R-3m", "property": "orbital make-up of the electronic states", "method": {"name": "r²SCAN+rVV10, with Löwdin's projections of the states", "program": "our DFT code", "known_error": "In our tests on 61 crystals, our DFT code and VASP agreed within 0.05 eV on a centre and 1 point on a share nine times in ten, but another choice of orbitals often changes a share by 10 to 60% of itself, and typically moves a centre by 0.1 eV, or by 0.3 for an early metal's d and 0.7 for a metal's p."}, "notes": ["Our DFT code projects the states on free atoms' orbitals, made orthogonal by Löwdin's method, and our own script averages over energy, so counts and shares are approximate.", "A shell's centre is the mean energy of the middle 80% of its filled states, over all its element's atoms, and its marks are the means around their 10% and 90% points. Its count includes its share of the bonds, so a formally empty shell has one too.", "Energies are from the valence-band top, and states are counted down to −12 eV, or −17 for Bi 6s, Bi 6p, Pa 6d and Se 4p. A shell may have gaps between its marks, so its centre is a mean and needn't be a level. Weight in a distant band can pull a mark far out, and the centre too.", "In reality the 5f states of Pa are much changed by spin–orbit coupling and by correlation, which are left out, so their figures are only a rough guide.", "The shares of the highest filled and the lowest empty state are means over any states that are degenerate with them. Those within 0.3 eV can differ, since a flatter band nearby can outweigh that state.", "The rest of the states lies in shells that aren't named, such as most elements' outer s, or in no orbital, as between the atoms. Most metals' empty p shells aren't projected on, so their neighbours' counts and shares take in part of that weight.", "The d shell of Pa is wide enough to take in part of the neighbours' states, so its weight in the filled states can be too high.", "These states are calculated without spin–orbit coupling, which would split Bi 6p and Se 4p, and could mix or swap the make-up of the band edges.", "The remaining notes are on the crystal's structure and ground state.", "Few compounds of Pa have been made, so a missing competing phase is likelier than usual.", "A partly filled 5f shell has several states in r²SCAN, and a calculation can end in one that is up to 0.1 eV per atom above the lowest, with another gap and another ranking of the magnetic orders.", "r²SCAN puts the filled 5f levels of protactinium too high and the empty ones too low, so the real gap may be much wider than r²SCAN's.", "With spin–orbit coupling a gap in r²SCAN+rVV10 is usually too narrow, so it needn't be nearer the real one than the gap without.", "r²SCAN+rVV10 can choose the wrong magnetic order, or give one to a crystal that really has none."], "caution": "The crystal's structure or ground state is in some doubt; see the notes after the results.", "structure": {"cell": {"a": 8.374, "c": 20.841}, "sites": [["Na", "9d", 0.5, 0, 0.5], ["Bi", "9e", 0.5, 0, 0], ["Pa", "3a", 0, 0, 0], ["Se", "6c", 0, 0, 0.2523], ["Se", "18h", 0.1633, 0.8367, 0.0784]], "relaxed_in": "r²SCAN+rVV10", "starting_structure": "a calculated one from the Alexandria database"}, "values": {"filled_shells": {"Bi 6s": {"electrons_per_atom": 2.0, "centre_eV": -11.32, "lower_mark_eV": -14.5, "upper_mark_eV": -4.3}, "Bi 6p": {"electrons_per_atom": 2.2, "centre_eV": null, "lower_mark_eV": null, "upper_mark_eV": -3.5}, "Pa 6d": {"electrons_per_atom": 2.4, "centre_eV": null, "lower_mark_eV": null, "upper_mark_eV": -2.4}, "Pa 5f": {"electrons_per_atom": 1.8, "centre_eV": -1.02, "lower_mark_eV": -3.0, "upper_mark_eV": 0.0}, "Se 4p": {"electrons_per_atom": 4.7, "centre_eV": -3.19, "lower_mark_eV": -5.1, "upper_mark_eV": -2.0}}, "shares_within_0.3_eV_of_the_valence_band_top_percent": {"Pa 5f": 97, "Bi 6p": 1, "Se 4p": 1, "the rest": 1}, "shares_within_0.3_eV_of_the_conduction_band_bottom_percent": {"Bi 6p": 53, "Se 4p": 17, "Pa 5f": 10, "the rest": 19}, "shares_of_the_highest_filled_state_percent": {"Pa 5f": 99}, "shares_of_the_lowest_empty_state_percent": {"Bi 6p": 50, "Pa 5f": 16, "Se 4p": 12, "the rest": 22}}, "ground_state": {"method": "r²SCAN+rVV10", "program": "our DFT code", "energy_above_hull_meV_per_atom": 20, "magnetic_order": "antiferromagnetic", "kind_of_order_is_decided_in_this_method": false}, "notes_on_the_results": {"notes": ["Part of Bi 6p lies far down, among the s bands, which pull its lower mark down to −11.7 eV, and can pull its centre too, which comes out at −5.15 eV, so neither is given as a value.", "Part of Pa 6d lies far down, among the s bands, which pull its lower mark down to −13.6 eV, and can pull its centre too, which comes out at −5.11 eV, so neither is given as a value.", "The remaining notes are on the crystal's structure and ground state.", "The ground state's moments on protactinium are the spins alone, without the orbital moments that spin–orbit coupling brings. The real moments on protactinium, and their order, may be quite different, or they may vanish.", "The magnetic order is undecided, since the lowest states are too close to rank with confidence. The spins lie 8.4 Å or more apart and hardly couple, so they would be paramagnetic at all but the lowest temperatures.", "The gap depends on the order: in r²SCAN+rVV10 and on the same k-points, another state, with a net moment of 1.0 μB per formula unit, has a gap that is 0.06 eV narrower."]}, "run_times": {"this_property": ["Our DFT code, r²SCAN+rVV10 single point with density of states (30 atoms, 48 k-points, 245-point k-mesh for the density of states, spin-polarised): 7.5 min on 16 vCPUs (Intel Xeon)."]}}